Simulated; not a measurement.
{"formula": "FeNiP6", "space_group": "C2/m", "property": "relaxed structure and formation energy", "method": {"name": "r²SCAN", "program": "dft", "known_error": "On compounds other than oxides and halides in our tests, it missed measured formation enthalpies by 0.06 eV per atom and volumes by 1.6% on average. Its competing phases and elements may have used any of our builds. Put on one zero, their energies agreed within 0.13 meV per atom in nine of ten, but about one magnetic run in fifty ended in another state."}, "notes": ["A learned potential took the relaxation's first steps, and DFT finished it. No distortion of lower symmetry was looked for, except any that an order of spins or orbitals brings, so the crystal may be unstable against one.", "The hull is built from a list of measured and predicted phases of these elements, in the same method. Most of those were relaxed by a learned potential and then loosely by DFT, which in a few left the potential's cell as it was.", "In our tests the cohesive energies of 22 transition metals missed by 0.4 eV per atom on average, and a compound carries its elements' errors in proportion.", "The states at the Fermi level are averaged over about 0.1 eV.", "A label such as P1 counts that element's sites, in the structure's order.", "The formation energy is relative to ferromagnetic bcc Fe, ferromagnetic fcc Ni and black P (measured enthalpies usually start from red P or else from white P, which lies higher).", "Our list of phases has no other structure of this formula, so none was compared.", "The relaxed crystal is itself among the listed phases, one from the Materials Project.", "r²SCAN puts the magnetic metals Cr, Fe and Co too low in energy beside many of their compounds, so one that has been made can seem unstable, most of all where that element is among its competing phases. In our tests, the formation energies of CoSb, Co₂P, Zr₂Co, HfCo₂, FeGe, FeSi and Cr₃Si lay about 0.1 to 0.2 eV per atom above measured ones, but those of Pt's alloys with Cr or Fe (CrPt₃, FePt, FePt₃ and Fe₃Pt) lay about as far below."], "structure": {"cell": {"a": 10.913, "b": 7.736, "c": 7.725, "beta": 134.89}, "sites": [["Fe", "4e", 0.25, 0.25, 0], ["Ni", "4f", 0.25, 0.25, 0.5], ["P", "4i", 0.1471, 0, 0.5032], ["P", "4i", 0.1559, 0, 0.8025], ["P", "8j", 0.0056, 0.3549, 0.6568], ["P", "8j", 0.1449, 0.1512, 0.1397]], "relaxed_in": "r²SCAN", "before_relaxation": {"source": "a calculated one from the Materials Project", "space_group": "C2/m", "cell": {"a": 10.901, "b": 7.727, "c": 7.716, "beta": 134.89}, "sites": [["Fe", "4e", 0.25, 0.25, 0], ["Ni", "4f", 0.25, 0.25, 0.5], ["P", "4i", 0.147, 0, 0.5036], ["P", "4i", 0.1556, 0, 0.8021], ["P", "8j", 0.0057, 0.3552, 0.6566], ["P", "8j", 0.1446, 0.151, 0.1394]]}}, "values": {"formation_energy_eV_per_atom": -0.403, "energy_above_hull_meV_per_atom": 0, "cohesive_energy_eV_per_atom": 4.11, "band_gap_eV": 0.0, "states_at_fermi_level_per_eV_per_atom": 0.04, "unenhanced_sommerfeld_coefficient_mJ_per_K2_per_mol_of_atoms": 0.09, "density_g_per_cm3": 4.32, "volume_Å3_per_atom": 14.44, "magnetic_order": "none", "dimensions_of_bonding": 3, "is_polar": false, "nearest_neighbours_Å": {"Fe–P": 2.19, "P–P": 2.24, "Ni–P": 2.25}, "neighbours": {"Fe": "6 P (2 at 2.19, 2 at 2.20 and 2 at 2.22 Å) [FeP₆ octahedron, angles 83 to 97°]", "Ni": "6 P (2 at 2.25 and 4 at 2.27 Å) [NiP₆ octahedron, angles 83 to 97°]", "P1": "2 P at 2.24 and 2.34 Å and 2 Ni at 2.25 Å", "P2": "2 Fe at 2.22 Å and 2 P at 2.24 and 2.34 Å", "P3": "1 Fe at 2.20 Å, 2 P at 2.25 and 2.34 Å and 1 Ni at 2.27 Å", "P4": "1 Fe at 2.19 Å, 2 P at 2.24 and 2.34 Å and 1 Ni at 2.27 Å"}, "shortest_distances_of_other_pairs_Å": {"Fe–Ni": 3.86, "Fe–Fe": 3.87, "Ni–Ni": 3.87}, "lowest_mixture_of_other_formulas": [{"formula": "FeP4", "space_group": "C2/c", "share_of_atoms": 0.625, "formation_energy_eV_per_atom": -0.353, "structure_is_from": "the Materials Project"}, {"formula": "NiP2", "space_group": "Pnnm", "share_of_atoms": 0.375, "formation_energy_eV_per_atom": -0.436, "structure_is_by_analogy": true}], "energy_above_that_mixture_meV_per_atom": -19}, "notes_on_the_results": {"notes": ["Through its 6 P, Fe shares corners with 2 Fe (Fe–P–Fe 122°) and 4 Ni. Through its 6 P, Ni shares corners with 4 Fe and 2 Ni (Ni–P–Ni 119°).", "The NiP₂ in the mixture lies 20 meV per atom below a measured form, which is in space group C2/c (COD 1526196).", "No lower state came from starting with parallel or opposed spins.", "It has no gap, as the valence and conduction bands overlap, by at least 0.21 eV."]}, "run_times": {"relaxation_and_ground_state": ["The learned potential PET-OMat, first guess at the structure, which DFT may not use (16 atoms): 10 s on 4 vCPUs (AMD EPYC).", "r²SCAN single point, 11 runs: from 9 s (16 atoms, 180 k-points, light settings) to 3.6 min (32 atoms, 54 k-points, spin-polarised, light settings) on 4 vCPUs, summing to 9.0 min.", "r²SCAN relaxation (16 atoms, 180 k-points, 6 steps): 9 s on 16 vCPUs (AMD EPYC 9R45).", "r²SCAN single point with band energies, 2 runs (16 atoms, 192 k-points): 3 s (bands at 10 k-points) and 3 s (bands at 242 k-points) on one H100 GPU.", "r²SCAN single point with band energies (16 atoms, 192 k-points, bands at 15 k-points): 20 s on 4 vCPUs (Intel Xeon 6975P-C).", "Together these used 40 vCPU-minutes and 6 s of an H100."]}}